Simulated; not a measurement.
{"formula": "Fe(SO4)F", "space_group": "C2/c", "property": "dielectric response", "method": {"name": "r²SCAN+U (U = 2.5 eV on Fe) finite displacements for the vibrations and the Born charges, by forces and Berry phases, and HSE06 perturbation theory for the electronic permittivity, at 0 K, in its magnetic order", "program": "dft", "known_error": "In our tests of this method on magnetic insulators in which HSE06 gave a value, most of them with a U, the electronic permittivity was typically 5% from the measured one (12 crystals, whose mean errors reached 10%), and the static one typically 7% (15, many measured at room temperature, whose mean errors reached 21%)."}, "notes": ["Perturbation theory here doesn't take r²SCAN with spin, so the electronic permittivity is HSE06's, on the same structure.", "The indices and the reflectance, at normal incidence, hold well below the gap and above the vibrations, and the polarisability is by Clausius and Mossotti's relation. A single permittivity is a mean over directions, and the single index and the reflectance follow from the mean electronic permittivity. The principal indices are listed lowest first, and the birefringence is their spread.", "Tensors have x along a and y in the plane of a and b, and a Born tensor is that of the atom at its site's listed position, with a row for each direction of the field. An element's sites are numbered in the structure's order.", "The listed frequencies are harmonic, at Γ and transverse, with each degenerate set given once. Stability away from Γ wasn't calculated.", "The remaining notes are on the crystal's structure and ground state.", "In our tests on oxides, the gap in r²SCAN with a U missed measured ones by 0.5 eV on average, and was about as often too wide as too narrow.", "r²SCAN+U can choose the wrong magnetic order, or give one to a crystal that really has none."], "structure": {"cell": {"a": 7.345, "b": 7.091, "c": 7.334, "beta": 119.65}, "sites": [["Fe", "4c", 0.25, 0.25, 0], ["S", "4e", 0, 0.1352, 0.25], ["O", "8f", 0.0976, 0.2592, 0.162], ["O", "8f", 0.1615, 0.0174, 0.4187], ["F", "4e", 0, 0.6665, 0.25]], "relaxed_in": "r²SCAN+U (U = 2.5 eV on Fe)", "starting_structure": "a calculated one from the Materials Project"}, "values": {"static_permittivity": 9.47, "electronic_permittivity": 3.14, "ionic_permittivity": 6.33, "refractive_index": 1.77, "principal_refractive_indices": [1.734, 1.751, 1.83], "birefringence": 0.096, "reflectance_below_the_gap": 0.078, "electronic_polarisability_Å3_per_formula_unit": 8.25, "static_permittivity_tensor": [[10.6, 0, -0.89], [0, 8.28, 0], [-0.89, 0, 9.56]], "electronic_permittivity_tensor": [[3.26, 0, -0.15], [0, 3.07, 0], [-0.15, 0, 3.1]], "born_charges_e": [{"site": "Fe", "mean": 4.09, "tensor": [[4.36, 0.43, -0.16], [1.2, 3.68, -0.19], [-0.08, 0.74, 4.23]]}, {"site": "S", "mean": 4.61, "tensor": [[4.78, 0, -0.3], [0, 4.56, 0], [-0.44, 0, 4.49]]}, {"site": "O1", "mean": -1.91, "tensor": [[-2.73, -0.8, 1.04], [-0.91, -1.46, 0.46], [1.05, 0.39, -1.54]]}, {"site": "O2", "mean": -1.77, "tensor": [[-1.24, 0.59, -0.42], [0.58, -2.29, 0.9], [-0.4, 1.01, -1.79]]}, {"site": "F", "mean": -1.33, "tensor": [[-1.21, 0, -0.77], [0, -0.74, 0], [-0.77, 0, -2.06]]}], "infrared_active_frequencies_cm-1": [127, 127, 168, 187, 211, 217, 223, 260, 320, 341, 393, 421, 478, 488, 576, 628, 640, 1053, 1072, 1103, 1104], "permittivity_that_each_adds": [0.04, 0.02, 0.04, 0.76, 0.28, 1.4, 0.59, 0.56, 0.49, 0.82, 0.02, 0.0, 0.43, 0.08, 0.01, 0.01, 0.01, 0.04, 0.2, 0.22, 0.32], "other_optical_frequencies_cm-1": [91, 117, 141, 184, 226, 253, 274, 303, 414, 469, 496, 576, 627, 639, 1052, 1074, 1091, 1188], "highest_polar_longitudinal_frequency_cm-1": 1266}, "ground_state": {"method": "r²SCAN+U", "program": "dft", "energy_above_hull_meV_per_atom": 0, "magnetic_order": "antiferromagnetic"}, "notes_on_the_results": {"notes": ["Of the 6.33 that the ions add to the mean permittivity, 1.40 comes from the vibration at 217 cm⁻¹ (kinetic energy 44% F, 35% Fe and 22% O), 0.82 from that at 341 cm⁻¹ (69% O and 26% Fe) and 0.76 from that at 187 cm⁻¹ (47% O and 43% Fe). The polar vibrations' mean frequency, weighted by what each adds and taken over inverse squares, is 259 cm⁻¹.", "The lowest optical vibration's kinetic energy is 75% O, 14% F and 11% S, and the highest one's 58% O and 40% S.", "The structure's symmetry forbids piezoelectricity.", "For comparison, the crystal was relaxed again and calculated wholly in PBEsol, with a U of 3.5 eV on Fe. Its volume there is 1.5% larger. That gives a mean electronic permittivity of 3.95 and a static one of 11.5, with the lowest vibration at 83 cm⁻¹. That relaxation, and any run in PBEsol with phonons or Berry phases, count in this record's times, but not in its values."]}, "run_times": {"this_property": ["r²SCAN+U finite-difference Γ-point phonons with their ground state (28 atoms, 48 k-points, spin-polarised): 19 min on 16 vCPUs (AMD EPYC).", "r²SCAN+U single point with Berry-phase polarisation, 22 runs (28 atoms, 4×4×4 k-mesh, spin-polarised): 70 s to 2.1 min each on 16 vCPUs (AMD EPYC), summing to 40 min.", "HSE06 single point (28 atoms, 16 k-points, spin-polarised): 3.6 min on 16 vCPUs (AMD EPYC).", "HSE06 DFPT permittivity and Born charges with their ground state (28 atoms, 16 k-points, spin-polarised): 14 min on 32 vCPUs (AMD EPYC).", "PBEsol+U single point (28 atoms, 36 k-points, spin-polarised): 23 s on 4 vCPUs (AMD EPYC).", "PBEsol+U single point (28 atoms, 120 k-points, spin-polarised): 18 s on 16 vCPUs (AMD EPYC).", "PBEsol+U relaxation (28 atoms, 36 k-points, spin-polarised, 8 steps): 41 s on 16 vCPUs (AMD EPYC).", "PBEsol+U single point with band energies, 3 runs (28 atoms, 120 k-points, spin-polarised): from 19 s (bands at 17 k-points) to 38 s (bands at 85 k-points) on 16 vCPUs (AMD EPYC), summing to 78 s.", "PBEsol+U DFPT Γ-point phonons, permittivity and Born charges with their ground state (28 atoms, 48 k-points, 96-point k-mesh for the field's response in a reduced basis, spin-polarised): 26 min on 16 vCPUs (AMD EPYC).", "Together these used 32 vCPU-hours."]}}